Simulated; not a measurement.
{"formula": "Sr2LaNbO6", "space_group": "C2/m", "property": "relaxed structure and formation energy", "method": {"name": "r²SCAN", "program": "dft", "known_error": "On oxides and halides in our tests, it missed measured formation enthalpies by 0.07 eV per atom and volumes by 1% on average. Its competing phases and elements may have used any of our builds. Put on one zero, their energies agreed within 0.13 meV per atom in nine of ten, but about one magnetic run in fifty ended in another state."}, "notes": ["A learned potential took the relaxation's first steps, and DFT finished it. No distortion of lower symmetry was looked for, except any that an order of spins or orbitals brings, so the crystal may be unstable against one.", "The hull is built from a list of measured and predicted phases of these elements, in the same method. Most of those were relaxed by a learned potential and then loosely by DFT, which in a few left the potential's cell as it was.", "In our tests the cohesive energies of 22 transition metals missed by 0.4 eV per atom on average, and a compound carries its elements' errors in proportion.", "A label such as O1 counts that element's sites, in the structure's order.", "In a wide-gap oxide of Ti, V, Nb, Ta, Mo or W, the gap in r²SCAN is typically 0 to 15% below the measured edge of absorption, by our tests."], "structure": {"cell": {"a": 10.197, "b": 5.969, "c": 6.018, "beta": 124}, "sites": [["Sr", "4i", 0.2455, 0, 0.7239], ["La", "2a", 0, 0, 0], ["Nb", "2d", 0, 0.5, 0.5], ["O", "4i", 0.2779, 0, 0.1696], ["O", "8j", 0.0631, 0.266, 0.3391]], "relaxed_in": "r²SCAN", "before_relaxation": {"source": "a calculated one from the Alexandria database", "space_group": "C2/m", "cell": {"a": 10.289, "b": 6.033, "c": 6.052, "beta": 123.93}, "sites": [["Sr", "4i", 0.2459, 0, 0.7228], ["La", "2a", 0, 0, 0], ["Nb", "2d", 0, 0.5, 0.5], ["O", "4i", 0.2764, 0, 0.1673], ["O", "8j", 0.0633, 0.2648, 0.3372]]}}, "values": {"formation_energy_eV_per_atom": -3.275, "energy_above_hull_meV_per_atom": 32, "cohesive_energy_eV_per_atom": 6.37, "band_gap_eV": 3.66, "gap_is_direct": false, "least_direct_gap_eV": 3.91, "density_g_per_cm3": 5.5, "volume_Å3_per_atom": 15.18, "magnetic_order": "none", "dimensions_of_bonding": 3, "is_polar": false, "nearest_neighbours_Å": {"Nb–O": 2.0, "La–O": 2.37, "Sr–O": 2.51}, "neighbours": {"Sr": "7 O (5 at 2.51 to 2.59 and 2 at 3.09 Å) [2 more O at 3.35 Å]", "La": "6 O (4 at 2.37 and 2 at 2.42 Å) [LaO₆ octahedron, angles 84 to 96°]", "Nb": "6 O (4 at 2.00 and 2 at 2.01 Å) [NbO₆ octahedron]", "O1": "1 Nb at 2.01 Å, 1 La at 2.42 Å and 3 Sr (1 at 2.51 and 2 at 3.09 Å)", "O2": "1 Nb at 2.00 Å, 1 La at 2.37 Å and 2 Sr at 2.55 and 2.59 Å"}, "shortest_distances_of_other_pairs_Å": {"Sr–Nb": 3.53, "Sr–La": 3.61}, "lowest_mixture_of_other_formulas": [{"formula": "Sr4Nb2O9", "space_group": "P6_3/m", "share_of_atoms": 0.75, "formation_energy_eV_per_atom": -3.182, "structure_is_from": "the Materials Project"}, {"formula": "La2O3", "space_group": "P-3m1", "share_of_atoms": 0.25, "formation_energy_eV_per_atom": -3.683, "structure_is_from": "the Materials Project"}], "energy_above_that_mixture_meV_per_atom": 32}, "notes_on_the_results": {"notes": ["Through its 7 O, Sr shares edges with 4 Sr, 3 La and 3 Nb, and corners with 2 Sr, 1 La and 1 Nb. Through its 6 O, La shares edges with 6 Sr, and corners with 2 Sr and 6 Nb. Through its 6 O, Nb shares edges with 6 Sr, and corners with 2 Sr and 6 La.", "The formation energy is relative to fcc Sr (ferromagnetic in r²SCAN, unlike the real metal; the moments lower that metal by about 8 meV per Sr atom), double hcp La, bcc Nb and O₂ molecules.", "Another structure of this formula, one built by analogy with a form of Sr₂YNbO₆, in space group P2_1/c, lies 16 meV per atom below the crystal. That structure has a formation energy of −3.292 eV per atom and 15.1 Å³ per atom, and is listed with 20 atoms in its primitive cell. On its own mesh of k-points, that structure's gap is 3.7 eV in r²SCAN.", "No moments survive from a start with parallel spins.", "The band gap is indirect, from the zone-boundary point k = (0, 0, 0.5) to Γ. The least direct gap lies at the zone-boundary point k = (1, 0, 0). Here k is in the reciprocal axes of the conventional cell."]}, "run_times": {"relaxation_and_ground_state": ["The learned potential PET-MAD, first guess at the structure, which DFT may not use (10 atoms): 12 s on 4 vCPUs (AMD EPYC).", "r²SCAN single point, 2 runs (10 atoms): 15 s (4×4×4 k-mesh, spin-polarised) and 25 s (288 k-points) on 4 vCPUs (Intel Xeon).", "r²SCAN relaxation (10 atoms, 4×4×4 k-mesh, 5 steps): 27 s on 4 vCPUs (Intel Xeon).", "r²SCAN single point with band energies, 3 runs (10 atoms, 4×4×4 k-mesh): from 14 s (bands at 38 k-points) to 41 s (bands at 134 k-points) on 4 vCPUs (Intel Xeon), summing to 80 s.", "Together these used 11 vCPU-minutes."]}}